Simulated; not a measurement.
{"film": "amorphous Ga–Zn oxide (Ga:Zn = 1:1)", "defect": "one added H", "method": "Plane-wave PAW DFT in VASP 6.6.1, with the potentials In_d, Ga_d_GW, Zn, O and H, at 450 eV, in a periodic amorphous cell of about 72 metal atoms, made self-consistent at the one k-point (¼, ¼, ¼). Each run begins with a rough one in PBEsol, which in a charged cell gives a BRMIX warning, as it starts from neutral atoms. Every run is a single point at a structure that r²SCAN relaxed in our DFT code, in a cell that a learned potential had quenched. A defect's structure is a minimum from a search about one site. It needn't be the lowest there, nor its charge the stable one. The cell has one defect for about 100 O, and a uniform background cancels any charge. Its O are matched to the perfect film's by the least movement, which also names any vacant site, and a distance from the defect is from the nearest of that site and its H. The O K edge is the absorption of X-rays by one O's 1s electron, in the dipole approximation, as the mean of three polarisations. The cell is made self-consistent, without spin, with a whole 1s electron or half of one taken from that O and from the cell, in the meta-GGA r²SCAN or LAK. With that density held, the empty levels are found at four special k-points. A line's energy is its level, plus the cost in total energy of the whole hole in the same functional, plus one constant for each method, which puts crystalline ZnO's highest peak at 537.6 eV, the median of seven published spectra, which span 1.1 eV. Lines are Gaussians, 1 eV wide at half height, and there are no vibrations or excitations of a second electron. Everything is for 528 to 548 eV. The edge is where the cross-section first reaches 0.25 Mb, the mean energy is weighted by it, and a peak is a maximum that stands out by 3% of the highest. An initial-state shift is the depth of r²SCAN's 1s level with no hole, less the mean in the perfect cell. For that, the levels of the half of the atoms that lie furthest from the defect are aligned with the perfect cell's. The O is the hydroxyl's, or at a vacancy the one within 4 Å whose level the vacancy changes most, up or down. It's compared with the O at the same site of the perfect film. A film's spectrum would be the mean over all its O. The initial-state shifts aren't corrected for the charged defect's periodic images or background. In, Ga and Zn count as bonded to O within 2.65, 2.35 and 2.5 Å, and to H within 2.45, 2.2 and 2.25, and H to O within 1.3.", "film's_making": "The film is modelled by 8 cubic, periodic and stoichiometric cells of 162 atoms, with no surface and no hydrogen of their own. A learned potential cooled each from a melt, at 10 K/ps from 1,900 to 700 K, at no pressure. r²SCAN relaxed the cells to zero pressure, though a cube keeps a shear stress of about 1 GPa, and aged them: it put a vacancy (neutral, and +2) or a proton at each O, or a hydride beside each metal atom, relaxed, undid that and relaxed again, and kept any form that was over 0.04 eV lower with no O–O or metal–metal bond. A wider search can still find lower ones. A sputtered or ALD film isn't made so, and its structure may differ.", "known_errors": "At three sites in r²SCAN with a whole hole, a 3×3×3 mesh in place of the four k-points changed the cross-section by 1% on average, and moved the edge and peaks by at most 0.1 eV, though a faint peak can come or go. No larger cell was tried, and no second code has repeated a spectrum.", "lab_check": "Six measured peaks of crystalline β-Ga₂O₃, In₂O₃ and Mg(OH)₂ were compared with our nearest ones. On the scale that we had fixed beforehand, from the highest peaks of ZnO and MgO, r²SCAN's with a whole hole were 1.0 eV off on average, or 30% of the peaks' spacing, which misses our bar of 15%. That matched different peaks of MgO, so after seeing the spectra we set the scale here on ZnO alone. On it the miss is 0.5 eV (15%) with a whole hole in either functional, which is no fresh test. Half a hole does as well on the oxides, but gives no separate first peak in the hydroxide. The heights weren't checked, and we found no measured spectrum of a film like these or of a defect.", "series": "O K edges: added H atoms in amorphous Ga–Zn oxide (Ga:Zn = 1:1)", "cell": {"name": "cell 4, site 82", "atoms_with_no_defect": "Ga36 Zn36 O90", "side_Å": 12.64, "film's_density_g/cm³": 5.17}, "charge": "+1", "hydrogen_is": "a hydroxyl", "atoms_within_4_Å_of_the_defect_or_described_below,_by_their_numbers_in_this_cell,_xyz_in_Å": "H 162: 0.00 0.00 0.00; O 160: -0.35 0.04 0.91; O 152: -0.47 -0.02 -2.05; Ga 32: -2.20 0.23 0.92; Zn 42: 0.80 0.29 2.46; O 104: 1.95 -1.79 -0.98; Zn 53: -1.54 1.59 -1.94; O 158: 0.07 2.71 -1.30; O 100: -2.86 1.02 -0.63; O 142: 2.38 -0.84 1.83; Ga 33: 3.06 -0.81 0.10; Zn 50: 0.50 -3.07 -0.65; Ga 12: -1.46 -1.50 -2.43; Zn 37: 1.05 0.65 -2.98; O 156: -1.27 -2.89 -1.27; O 82: -2.96 -1.44 0.89; O 110: 3.32 1.02 0.05; O 149: -2.72 1.32 2.23", "about_this_form": ["The film doesn't go back once this defect is undone, so its changes include a lasting rearrangement."], "O": "atom 160", "is": "a hydroxyl's O", "neighbours_(and_how_many_O_each_metal_has)": "Ga at 1.86 Å (4 O), Zn at 1.95 Å (4 O); H at 0.973 Å", "from_the_defect_Å": 0.97, "in_the_perfect_film": "Ga at 1.82 Å (4 O), Zn at 1.89 Å (4 O), Zn at 1.96 Å (4 O)", "moved_from_there_Å": 0.31, "initial-state_shift_in_r²SCAN_eV": 0.94, "of_which_the_change_from_the_perfect_film_eV": 0.96, "absorption_in_the_perfect_film": {"cross-section_in_Mb_at_every_0.5_eV_from_528_eV": {"r²SCAN, whole hole": "0.00 0.00 0.00 0.00 0.00 0.00 0.00 0.03 0.10 0.30 0.60 0.86 0.98 0.92 0.91 0.96 0.95 0.94 0.95 0.99 0.90 0.74 0.61 0.49 0.39 0.36 0.40 0.40 0.36 0.33 0.34 0.38 0.44 0.46 0.43 0.39 0.37 0.35 0.34 0.33 0.33", "r²SCAN, half a hole": "0.00 0.00 0.00 0.00 0.00 0.00 0.02 0.06 0.15 0.30 0.48 0.65 0.75 0.81 0.86 0.90 1.01 1.11 1.20 1.26 1.19 1.04 0.87 0.67 0.54 0.56 0.56 0.50 0.44 0.41 0.45 0.51 0.55 0.54 0.50 0.46 0.42 0.38 0.38 0.39 0.36", "LAK, whole hole": "0.00 0.00 0.00 0.00 0.00 0.00 0.01 0.04 0.14 0.36 0.67 0.91 0.98 0.91 0.91 0.91 0.88 0.90 0.92 0.95 0.85 0.72 0.58 0.45 0.37 0.35 0.38 0.38 0.34 0.33 0.33 0.37 0.43 0.45 0.43 0.39 0.36 0.34 0.33 0.32 0.31"}, "peaks_in_eV_(and_Mb)": {"r²SCAN, whole hole": "534.0 (0.98), 537.5 (0.99), 541.2 (0.40), 544.4 (0.46)", "r²SCAN, half a hole": "537.4 (1.26), 544.1 (0.55)", "LAK, whole hole": "533.9 (0.98), 537.4 (0.95), 541.2 (0.39), 544.4 (0.45)"}, "edge_eV": {"r²SCAN, whole hole": 532.39, "r²SCAN, half a hole": 532.35, "LAK, whole hole": 532.29}, "mean_energy_eV": {"r²SCAN, whole hole": 538.64, "r²SCAN, half a hole": 539.04, "LAK, whole hole": 538.54}}, "absorption_with_the_defect": {"cross-section_in_Mb_at_every_0.5_eV_from_528_eV": {"r²SCAN, whole hole": "0.00 0.00 0.00 0.00 0.00 0.00 0.00 0.00 0.00 0.00 0.01 0.04 0.12 0.30 0.60 0.96 1.25 1.42 1.52 1.59 1.55 1.28 0.99 0.72 0.51 0.44 0.46 0.46 0.41 0.39 0.37 0.34 0.37 0.42 0.43 0.43 0.44 0.42 0.39 0.38 0.39", "r²SCAN, half a hole": "0.00 0.00 0.00 0.00 0.00 0.00 0.00 0.00 0.00 0.00 0.02 0.05 0.12 0.21 0.32 0.49 0.65 0.80 0.93 1.12 1.38 1.65 1.74 1.44 0.98 0.77 0.72 0.67 0.65 0.59 0.49 0.46 0.49 0.51 0.54 0.56 0.54 0.50 0.45 0.44 0.44", "LAK, whole hole": "0.00 0.00 0.00 0.00 0.00 0.00 0.00 0.00 0.00 0.00 0.02 0.05 0.13 0.32 0.66 1.07 1.36 1.46 1.49 1.48 1.41 1.18 0.92 0.69 0.51 0.44 0.44 0.43 0.38 0.37 0.37 0.34 0.36 0.42 0.43 0.43 0.43 0.43 0.40 0.38 0.38"}, "peaks_in_eV_(and_Mb)": {"r²SCAN, whole hole": "537.6 (1.60), 546.0 (0.44)", "r²SCAN, half a hole": "538.9 (1.75), 545.5 (0.57)", "LAK, whole hole": "537.1 (1.49), 546.1 (0.43)"}, "edge_eV": {"r²SCAN, whole hole": 534.4, "r²SCAN, half a hole": 534.71, "LAK, whole hole": 534.35}, "mean_energy_eV": {"r²SCAN, whole hole": 539.54, "r²SCAN, half a hole": 540.39, "LAK, whole hole": 539.47}}, "change_from_the_perfect_film_eV": {"edge": {"r²SCAN, whole hole": 2.01, "r²SCAN, half a hole": 2.35, "LAK, whole hole": 2.06}, "mean energy": {"r²SCAN, whole hole": 0.9, "r²SCAN, half a hole": 1.35, "LAK, whole hole": 0.93}}, "run_times": ["r²SCAN ground state, with core levels and field gradients, in VASP, 2 runs (162 to 163 atoms): 352 to 428 s each on 16 vCPUs (AMD EPYC, Intel Xeon).", "r²SCAN single point with a core hole, and its absorption at that density, in VASP, 2 runs (162 to 163 atoms): 2,034 to 2,239 s each on 16 vCPUs (AMD EPYC).", "r²SCAN single point with half a core hole, and its absorption at that density, in VASP, 2 runs (162 to 163 atoms): 1,163 to 1,580 s each on 16 vCPUs (AMD EPYC, Intel Xeon).", "LAK single point with a core hole, and its absorption at that density, in VASP, 2 runs (162 to 163 atoms): 1,762 to 2,371 s each on 16 vCPUs (AMD EPYC, Intel Xeon).", "LAK ground state, with core levels and field gradients, in VASP, 2 runs (162 to 163 atoms): 588 to 723 s each on 16 vCPUs (AMD EPYC, Intel Xeon)."]}